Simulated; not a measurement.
{"formula": "Pd4Te3Br4", "space_group": "P-1", "property": "spin–orbit splittings at the band edges", "method": {"name": "r²SCAN with spin–orbit coupling", "program": "dft", "known_error": "In our tests on 11 semiconductors with no atom heavier than tellurium, r²SCAN's split-off energies were typically 5% under the measured ones (in Carrier and Wei, arXiv:cond-mat/0403409), while its gaps are usually too narrow, and its spin splittings have had only one test against measurement (Sakano et al., arXiv:1205.3005)."}, "notes": ["The bands, and so the gap, were made self-consistent with spin–orbit coupling, with no atom moved.", "The crystal has an inversion, which with time reversal keeps every level twofold, so no band's spins are split.", "Coordinates of k are in the reciprocal axes of the conventional cell."], "caution": "The crystal's structure or ground state is in some doubt; see the notes after the results.", "values": {"r²SCAN_gap_without_the_coupling_eV": 0.74, "r²SCAN_gap_with_the_coupling_eV": 0.74, "valence_top_at": "near k = (0.48, −0.44, 0.04)", "conduction_bottom_at": "near k = (0.03, 0.3, 0.58)", "valence_spin_splitting_meV": 0, "valence_spin_splitting_coefficient_α_eV_Å": 0, "conduction_spin_splitting_meV": 0, "conduction_spin_splitting_coefficient_α_eV_Å": 0}, "structure": {"cell": {"a": 8.488, "b": 8.473, "c": 8.669, "alpha": 73.03, "beta": 82.74, "gamma": 88.79}, "sites": [["Pd", "2i", 0.0151, 0.0804, 0.2014], ["Pd", "2i", 0.059, 0.2884, 0.4969], ["Pd", "2i", 0.2829, 0.9184, 0.5111], ["Pd", "2i", 0.4257, 0.3139, 0.1636], ["Te", "2i", 0.1187, 0.3628, 0.1909], ["Te", "2i", 0.3085, 0.0205, 0.2026], ["Te", "2i", 0.352, 0.218, 0.4783], ["Br", "2i", 0.0452, 0.2108, 0.8046], ["Br", "2i", 0.2291, 0.627, 0.5102], ["Br", "2i", 0.2782, 0.832, 0.823], ["Br", "2i", 0.4734, 0.3926, 0.8495]], "relaxed_in": "r²SCAN+rVV10", "starting_structure": "a calculated one from the Materials Project"}, "ground_state": {"method": "r²SCAN+rVV10", "program": "dft", "energy_above_hull_meV_per_atom": 0, "magnetic_order": "none"}, "notes_on_the_results": {"notes": ["Without the coupling, neither edge is a threefold level that lies clear of the other bands, so no split-off energy is given.", "The remaining notes are on the crystal's structure and ground state.", "In our tests on compounds of Rh, Ir, Pd, Pt or Au with oxygen or a halogen, so narrow a gap in r²SCAN+rVV10 was typically 45 to 65% narrower than HSE06's, which may itself be too wide."]}, "run_times": {"this_property": ["r²SCAN single point, 2 runs (22 atoms): 14 s (3×3×3 k-mesh) and 21 s (72 k-points) on 16 vCPUs (AMD EPYC).", "r²SCAN single point with band energies, 3 runs (22 atoms, 48 k-points): from 24 s (bands at 30 k-points) to 43 s (bands at 155 k-points) on 16 vCPUs (AMD EPYC), summing to 1.7 min.", "r²SCAN+SOC single point with band energies (22 atoms, 36 k-points, with a search for the band edges over many further k-points): 46 s on 16 vCPUs (AMD EPYC).", "Together these used 49 vCPU-minutes."]}}